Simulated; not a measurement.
{"formula": "ZrV2", "space_group": "Fd-3m", "property": "relaxed structure and ground state", "method": {"name": "BLYP", "program": "dft", "in_general": "The crystal is relaxed with density functional theory in a plane-wave PAW code, using BLYP, a GGA functional, with spin. DFT starts from a learned potential's guess (PET-MAD or PET-OMat) where that lies near the starting structure, and from the starting structure too where the guess goes far. A few collinear magnetic orders are tried wherever a moment survives, and the relaxation keeps the starting symmetry unless such an order lowers it. All this is at 0 K, for perfectly ordered crystals, without zero-point energy, spin–orbit coupling, a Hubbard U or long-range dispersion forces."}, "structure": {"origin_choice": 2, "cell": {"a": 7.426}, "sites": [["Zr", "8a", 0.125, 0.125, 0.125], ["V", "16d", 0.5, 0.5, 0.5]], "relaxed_in": "BLYP", "starting_structure": "a measured one from the Crystallography Open Database", "before_relaxation": {"space_group": "Fd-3m", "origin_choice": 2, "cell": {"a": 7.439}, "sites": [["Zr", "8a", 0.125, 0.125, 0.125], ["V", "16d", 0.5, 0.5, 0.5]]}}, "values": {"volume_Å3_per_atom": 17.06, "density_g_per_cm3": 6.26, "formation_energy_eV_per_atom": 0.031, "band_gap_eV": 0.0, "magnetic_order": "none"}, "measured": ["Measured at an unlisted temperature: a = 7.439 Å (Physica Status Solidi, Sectio A: Applied Research 31, 655, 1975; COD 1539828). The relaxed volume is 0.5% smaller."], "notes_on_the_results": {"notes": ["Relaxed ZrV₂: space group Fd-3m, 6 atoms in the primitive cell, 17.06 Å³ per atom, 6.26 g/cm³", "Neighbours: Zr has 12 V at 3.08 Å and 4 Zr at 3.22 Å. V has 6 V at 2.63 Å and 6 Zr at 3.08 Å [icosahedron].", "Formation energy: 0.031 eV per atom, from hcp Zr (space group P6_3/mmc) and bcc V (space group Im-3m).", "Magnetism: no moments. No lower state came from starting with parallel or opposed spins.", "Band gap (BLYP): none, so it is a metal. The density of states at the Fermi level, averaged over about 0.1 eV, is 1.99 per eV per atom."]}, "run_times": {"this_calculation": ["BLYP single point, 12 runs: from 6 s (6 atoms, 7×7×7 k-mesh, light settings) to 43 s (12 atoms, 216 k-points, spin-polarised, light settings) on 4 vCPUs, summing to 3.5 min.", "BLYP relaxation (6 atoms, 7×7×7 k-mesh, 4 steps): 7 s on 4 vCPUs (Intel Xeon).", "BLYP single point with band energies (6 atoms, 432 k-points, bands at 83 k-points): 12 s on 4 vCPUs (Intel Xeon).", "Together these used 15 vCPU-minutes."]}}